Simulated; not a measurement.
{"formula": "Cs2NaTbCl6", "space_group": "Fm-3m", "property": "dielectric response", "method": {"name": "r²SCAN perturbation theory for the field, and r²SCAN+rVV10 finite displacements for the vibrations, at 0 K", "program": "our DFT code", "known_error": "In our tests against measurements, in r²SCAN, electronic permittivities of main-group and closed-shell compounds were typically 4% too high (65 crystals), and static ones under 20 were 4% off (85, mostly measured at room temperature), but no tested crystal had 4f in the core without being an oxide."}, "notes": ["The indices and the reflectance, at normal incidence, hold well below the gap and above the vibrations, and the polarisability is by Clausius and Mossotti's relation.", "Tensors have x along a and y in the plane of a and b, and a Born tensor is that of the atom at its site's listed position, with a row for each direction of the field.", "The listed frequencies are harmonic, at Γ and transverse, with each degenerate set given once. Stability away from Γ wasn't calculated.", "The remaining notes are on the crystal's structure and ground state.", "Tb is calculated as trivalent, with its 4f electrons held in the core, so their moment and levels are left out. Its PAW file is pslibrary's, regenerated with an added f projector that was set by agreement with VASP.", "The gap in r²SCAN+rVV10 is usually too narrow, but the 4f levels that are left out, above all Pr's and Tb's, can really lie inside a wide gap, and make the real one narrower still."], "structure": {"cell": {"a": 10.658}, "sites": [["Cs", "8c", 0.25, 0.25, 0.25], ["Na", "4a", 0, 0, 0], ["Tb", "4b", 0.5, 0.5, 0.5], ["Cl", "24e", 0.2535, 0, 0]], "relaxed_in": "r²SCAN+rVV10", "starting_structure": "a calculated one from the Materials Project"}, "values": {"static_permittivity": 7.5, "electronic_permittivity": 2.7, "ionic_permittivity": 4.79, "refractive_index": 1.64, "principal_refractive_indices": [1.644, 1.644, 1.644], "birefringence": 0.0, "reflectance_below_the_gap": 0.059, "electronic_polarisability_Å3_per_formula_unit": 26.2, "static_permittivity_tensor": [[7.5, 0, 0], [0, 7.5, 0], [0, 0, 7.5]], "electronic_permittivity_tensor": [[2.7, 0, 0], [0, 2.7, 0], [0, 0, 2.7]], "born_charges_e": [{"site": "Cs", "mean": 1.31}, {"site": "Na", "mean": 1.24}, {"site": "Tb", "mean": 3.45}, {"site": "Cl", "mean": -1.22, "tensor": [[-1.86, 0, 0], [0, -0.89, 0], [0, 0, -0.89]]}], "infrared_active_frequencies_cm-1": [54, 101, 187, 262], "permittivity_that_each_adds": [1.93, 2.19, 0.02, 0.65], "other_optical_frequencies_cm-1": [21, 46, 78, 124, 241, 298], "highest_polar_longitudinal_frequency_cm-1": 297}, "ground_state": {"method": "r²SCAN+rVV10", "program": "our DFT code", "energy_above_hull_meV_per_atom": 0, "magnetic_order_without_4f_moments": "none"}, "notes_on_the_results": {"notes": ["Of the 4.79 that the ions add to the mean permittivity, 2.19 comes from the vibration at 101 cm⁻¹ (kinetic energy 69% Cl and 25% Tb), 1.93 from that at 54 cm⁻¹ (60% Cs, 19% Tb and 19% Cl) and 0.65 from that at 262 cm⁻¹ (79% Cl and 14% Tb). The polar vibrations' mean frequency, weighted by what each adds and taken over inverse squares, is 74 cm⁻¹.", "The lowest optical vibration's kinetic energy is 100% Cl, and the highest one's 100% Cl.", "The structure's symmetry forbids piezoelectricity."]}, "run_times": {"this_property": ["Our DFT code, r²SCAN+rVV10 finite-difference Γ-point phonons with their ground state (10 atoms, 3×3×3 k-mesh): 3.7 min on 16 vCPUs (AMD EPYC).", "Our DFT code, r²SCAN DFPT permittivity and Born charges with their ground state (10 atoms, 3×3×3 k-mesh, 4×4×4 k-mesh for the field's response in a reduced basis, 8×8×8 k-mesh for the sum of the electric susceptibility): 2.5 min on 4 vCPUs (AMD EPYC).", "Together these used 69 vCPU-minutes."]}}